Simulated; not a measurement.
{"formula": "Ca2MnSbO6", "space_group": "P-1", "property": "electric field gradients and quadrupole couplings", "method": {"name": "r²SCAN+U (U = 1.7 eV on Mn)", "program": "dft", "known_error": "In our tests on 74 crystals, none a known magnet or with a U, 83 quadrupole couplings lay typically 10% from the measured ones, but small ones can be far off, and in four salts with nearly degenerate d orbitals Fe's Mössbauer splittings were mostly 1.6 to 3 times too large."}, "notes": ["The gradients are for atoms at rest. Vzz is the tensor's principal value of largest size. A coupling is the size of eQVzz/h, for the isotope's tabulated quadrupole moment Q (Stone, IAEA, INDC(NDS)-0833, 2021). A site's number counts its element's sites in the structure's order.", "Spin–orbit coupling is left out, which can move the gradients at and beside Sb. In our tests it moved some heavy elements' by next to nothing, and Bi's in Bi₂Se₃ by over half.", "The gradients are those of the magnetic state, whose order, uneven filling of the orbitals or slight distortion can give a site a gradient or an asymmetry that the structure's symmetry forbids. Where it makes a site's atoms differ, the largest is given. An NQR line leaves out the hyperfine field of that order, which would split it.", "The remaining notes are on the crystal's structure and ground state.", "In our tests on oxides, the gap in r²SCAN with a U missed measured ones by 0.5 eV on average, and was about as often too wide as too narrow.", "r²SCAN+U can choose the wrong magnetic order, or give one to a crystal that really has none.", "With a U, an order of the d orbitals can distort a crystal far more than it really does."], "caution": "Some of these results are doubtful; see the notes after them.", "structure": {"cell": {"a": 5.502, "b": 5.645, "c": 7.571, "alpha": 89.55, "beta": 89.61, "gamma": 85.87}, "sites": [["Ca", "2i", 0.0019, 0.5518, 0.2499], ["Ca", "2i", 0.484, 0.0515, 0.2489], ["Mn", "1a", 0, 0, 0], ["Mn", "1h", 0.5, 0.5, 0.5], ["Sb", "1b", 0, 0, 0.5], ["Sb", "1e", 0.5, 0.5, 0], ["O", "2i", 0.0932, 0.0289, 0.7539], ["O", "2i", 0.1835, 0.2775, 0.451], ["O", "2i", 0.2188, 0.3148, 0.0437], ["O", "2i", 0.2967, 0.8024, 0.0467], ["O", "2i", 0.3032, 0.7926, 0.4496], ["O", "2i", 0.4086, 0.5342, 0.7453]], "relaxed_in": "r²SCAN+U (U = 1.7 eV on Mn)", "starting_structure": "a calculated one from the Alexandria database"}, "values": {"sites": {"Ca1": {"Vzz_1e21_V_per_m2": -2.76, "asymmetry": 0.8, "isotope": "43Ca", "quadrupole_coupling_size_MHz": 2.73, "highest_NQR_line_MHz": 0.544}, "Ca2": {"Vzz_1e21_V_per_m2": -2.16, "asymmetry": 0.11, "isotope": "43Ca", "quadrupole_coupling_size_MHz": 2.13, "highest_NQR_line_MHz": 0.457}, "Mn1": {"Vzz_1e21_V_per_m2": -2.43, "asymmetry": 0.12, "isotope": "55Mn", "quadrupole_coupling_size_MHz": 19.4, "highest_NQR_line_MHz": 5.81}, "Mn2": {"Vzz_1e21_V_per_m2": -2.42, "asymmetry": 0.33, "isotope": "55Mn", "quadrupole_coupling_size_MHz": 19.3, "highest_NQR_line_MHz": 5.67}, "Sb1": {"Vzz_1e21_V_per_m2": -10.4, "asymmetry": 0.21, "Vzz_axis": "towards a neighbouring O", "isotope": "121Sb", "quadrupole_coupling_size_MHz": 136, "highest_NQR_line_MHz": 40.5}, "Sb2": {"Vzz_1e21_V_per_m2": -11.0, "asymmetry": 0.13, "Vzz_axis": "towards a neighbouring O", "isotope": "121Sb", "quadrupole_coupling_size_MHz": 144, "highest_NQR_line_MHz": 43.0}, "O1": {"Vzz_1e21_V_per_m2": 9.67, "asymmetry": 0.28, "isotope": "17O", "quadrupole_coupling_size_MHz": 5.98, "highest_NQR_line_MHz": 1.77}, "O2": {"Vzz_1e21_V_per_m2": 9.85, "asymmetry": 0.13, "isotope": "17O", "quadrupole_coupling_size_MHz": 6.1, "highest_NQR_line_MHz": 1.82}, "O3": {"Vzz_1e21_V_per_m2": 9.99, "asymmetry": 0.13, "isotope": "17O", "quadrupole_coupling_size_MHz": 6.18, "highest_NQR_line_MHz": 1.85}, "O4": {"Vzz_1e21_V_per_m2": 9.74, "asymmetry": 0.2, "isotope": "17O", "quadrupole_coupling_size_MHz": 6.03, "highest_NQR_line_MHz": 1.79}, "O5": {"Vzz_1e21_V_per_m2": 9.71, "asymmetry": 0.16, "isotope": "17O", "quadrupole_coupling_size_MHz": 6.01, "highest_NQR_line_MHz": 1.79}, "O6": {"Vzz_1e21_V_per_m2": 9.74, "asymmetry": 0.18, "isotope": "17O", "quadrupole_coupling_size_MHz": 6.03, "highest_NQR_line_MHz": 1.8}}}, "ground_state": {"method": "r²SCAN+U", "program": "dft", "energy_above_hull_meV_per_atom": 1, "magnetic_order": "ferromagnetic", "kind_of_order_is_decided_in_this_method": false}, "notes_on_the_results": {"notes": ["By Löwdin's projections, Sb1's p orbital along the axis of Vzz holds 0.60 electrons, and the two across it 0.60 each on average; Sb2's p orbital along the axis of Vzz holds 0.60 electrons, and the two across it 0.60 each on average. These counts move charge from anions to cations, so they compare only between sites with like neighbours, and to about 0.03 electron. In our tests an imbalance of under 0.2 electron followed the gradient poorly.", "Where the asymmetry is near 1, Vzz's sign and axis say little.", "The remaining notes are on the crystal's structure and ground state.", "The crystal's relaxation began in space group P2_1/c with 20 atoms in the primitive cell, and didn't keep that symmetry.", "The magnetic order is undecided, since an order that lay near or below parallel spins in rougher runs has no final run on this structure.", "The gap depends on the magnetic order: on the k-points of the final runs in r²SCAN+U, an order with opposed spins at +1.0 meV per Mn has a gap about 0.5 eV wider than the given order's.", "The electrons with a U may settle in several states, and this is the lowest that a search found in this cell."]}, "run_times": {"this_property": ["r²SCAN+U single point with electric field gradients (40 atoms, 96 k-points, spin-polarised): 1.9 min on 16 vCPUs (AMD EPYC).", "r²SCAN+U single point (40 atoms, 96 k-points, spin-polarised): 4.3 min on 16 vCPUs (AMD EPYC).", "Together these used 99 vCPU-minutes."]}}